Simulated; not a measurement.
{"step": "AlHCl2* → AlCl2* + H*", "face": "θ-CuAl₂(001)", "about": "Part of a network of reactions for the thermal atomic layer deposition of CuAl2 on itself. The slab was cut from the crystal at rev-vdW-DF2's lattice (a = 6.044, c = 4.870 Å), and is 7.1 Å thick, with its lowest 55% of atoms held and Al outermost. In rev-vdW-DF2 it had the lowest surface energy of 29 endings of 9 low-index faces that aren't polar, each in its smallest cell, at chemical potentials midway between those of the film's equilibria with its two neighbouring solids. In rev-vdW-DF2's tests of this slab with Cl, CO and an adatom, a finer k-mesh than the energies' moved an energy of adsorption by up to 0.07 eV (5.8%), a wider cell (where the site was the same) by 0.02 eV (1.8%), and more held layers by 0.10 eV (8.0%), where the percentages are of those energies' mean size. The film is taken to be this form of the crystal, though it may grow in another, or be amorphous.", "method": "Plane-wave PAW DFT in our DFT code. rev-vdW-DF2 made the structures and vibrations, from starts that learned potentials proposed, and r²SCAN+rVV10, optB88-vdW and RPBE are single points on those structures. optB88-vdW is close kin to rev-vdW-DF2, so their agreement shows little, and RPBE has no dispersion, so it binds large fragments too weakly. A star marks what is adsorbed. Each fragment is alone in its cell on a clean face, where a film that grows is crowded and rough. Energies are electronic, with no zero-point energy unless they say so. The slab is Al64Cu24, with its lowest 48 atoms held, in a cell of 1.46 nm² by 25 Å, with a dipole correction. Its k-mesh is 3×3 for structures and 3×3 for energies, which are extrapolated from a Gaussian smearing of 0.2 eV. Each energy had a search for lower electronic states. rev-vdW-DF2's also tested for a magnet, and the other methods have spin only where it found one. Wavenumbers are with the slab held still, so by the reduced mass the stretch of a bond to one of its atoms is too low, by up to about half where that atom is much the lighter. Reactants and products are each at their lowest found, and apart, from runs that aren't among those timed here. Free molecules and solids were relaxed in rev-vdW-DF2 too, in cells and meshes of their own, and each method has one cutoff for them and the slab. Atoms count as bonded within 1.22 times the sum of their covalent radii plus 0.1 Å, and hollows of different stacking aren't told apart.", "search": "The learned potential PET-MAD began 18 scans and 40 guesses with the bonds half made, and refined the lowest, which it also tried at 24 other places. Another learned potential climbed from 32 copies of the lowest tops. DFT tried 4 of the lowest paths, and a lower one may exist. Moves between sites and conformers are taken to be faster than the step. One calculator jumped between all these structures, which is the likely cause of any warning on its trajectory's energy.", "known_errors": ["Against 15 barriers of small molecules on Ru, Rh, Ir and NiAl, derived from measurements (three are those of functionals that match molecular beams, one of them RPBE), the mean absolute error was 0.41 eV (46% of the mean size) in rev-vdW-DF2, 0.50 (55%) in r²SCAN+rVV10, 0.35 (39%) in optB88-vdW and 0.16 (18%) in RPBE. On average rev-vdW-DF2 put the 7 from the gas 0.56 eV (77%) too low, the 5 splittings on the surface 0.29 eV (31%) too low and the 3 recombinations 0.28 eV (22%) too high. In rev-vdW-DF2, 29 differences between them of over 0.2 eV (0.87 on average) were 58% off, and 86% had the right sign. So rev-vdW-DF2 missed our pass mark (0.2 eV and 25%, with differences under 50% off and 85% right in sign). RPBE met it. Trends between faces are barely tested. No measured case had a halogen, a precursor or a large ligand, or was on Mo or a silicide.", "In all 26 whole reactions that were checked against tabulated enthalpies (of metal halides, carbonyls and RuO₄), all four methods put the way from the gaseous precursor to the film too far uphill, by a mean 1.6 to 1.9 eV a molecule (47% to 57% of the mean size). Their spread doesn't show this error, and how it's shared among the steps is unknown.", "A random 162 steps were searched again on PET-MAD alone, about three times as hard and from another seed. In rev-vdW-DF2 its top was over 0.1 eV lower (about 14% of a typical barrier) in 24, and that much higher in 11. Only 10 of the lower ones were converged saddles that lead to the products, and those were at most 0.5 eV lower.", "As a test of the program alone, VASP made r²SCAN+rVV10 single points on the same structures for 1099 steps of smaller fragments without spin. Its barriers differed from our DFT code's by a mean 0.004 eV (0.6% of their mean size), and by at most 0.03."], "outcome": "The top is a saddle that was converged on DFT's forces, with a negative curvature along its mode. DFT relaxations from its two sides gave the structures before and after it. Those could stop at 0.05 eV/Å, so either may be a shelf and no true minimum.", "top_above_the_reactants_eV": {"rev-vdW-DF2": 0.44, "r²SCAN+rVV10": 0.5, "optB88-vdW": 0.39, "RPBE": 0.44, "range": "0.11 eV, 25% of their mean size (0.11 eV without RPBE)"}, "top_above_the_free_molecule_eV": {"rev-vdW-DF2": -1.28, "r²SCAN+rVV10": -1.41, "optB88-vdW": -1.37, "RPBE": -0.73, "range": "0.68 eV, 57% of their mean size (0.13 eV without RPBE)", "signs": "agree"}, "reaction_energy_eV": {"rev-vdW-DF2": 0.15, "r²SCAN+rVV10": 0.3, "optB88-vdW": 0.07, "RPBE": 0.12, "range": "0.23 eV, 144% of their mean size (0.23 eV without RPBE)", "signs": "agree"}, "rates": {"about": "By transition-state theory, at kT/h over the highest in free energy of the top and the two sides, with no tunnelling, diffusion or count of equivalent paths. Where two fragments meet, a constant is per site, and is to be multiplied by both coverages. The adsorbate's atoms vibrate harmonically on a rigid slab, with imaginary modes and those under 50 cm⁻¹ raised to that, which understates the entropy of what is loosely bound.", "°C": [200, 300, 400], "forward": {"rev-vdW-DF2_zero_point_change_to_the_top_eV": -0.06, "rev-vdW-DF2_prefactor_over_the_top_at_300_°C_per_s": "9.0e+12", "log10_rate_constant_per_s": {"rev-vdW-DF2": [8.9, 9.6, 10.2], "r²SCAN+rVV10": [8.2, 9.1, 9.7], "optB88-vdW": [9.4, 10.1, 10.5], "RPBE": [8.8, 9.6, 10.2], "range": [1.2, 1.0, 0.8], "range_without_RPBE": [1.2, 1.0, 0.8]}}, "backward": {"rev-vdW-DF2_zero_point_change_to_the_top_eV": -0.03, "rev-vdW-DF2_prefactor_over_the_top_at_300_°C_per_s": "6.7e+12", "log10_rate_constant_per_s": {"rev-vdW-DF2": [10.0, 10.6, 10.9], "r²SCAN+rVV10": [10.9, 11.3, 11.5], "optB88-vdW": [9.6, 10.2, 10.6], "RPBE": [9.6, 10.2, 10.6], "range": [1.3, 1.1, 0.9], "range_without_RPBE": [1.3, 1.1, 0.9]}}, "from_the_gas": {"about": "Of an ideal gas that is trapped at every collision, and then either leaves or takes this step, on 15 sites a nm².", "collisions_per_site_and_s_at_10_Pa": [8100.0, 7400.0, 6800.0], "log10_chance_per_collision": {"rev-vdW-DF2": [0.0, 0.0, 0.0], "r²SCAN+rVV10": [0.0, 0.0, 0.0], "optB88-vdW": [0.0, 0.0, 0.0], "RPBE": [0.0, 0.0, 0.0], "range": [0.0, 0.0, 0.0], "range_without_RPBE": [0.0, 0.0, 0.0]}}}, "in_rev-vdW-DF2": {"apart": {"AlHCl2*": "Al to 2 Al; Cl to 1 Al; H to 1 Al", "AlCl2*": "Al to 2 Al; Cl to 1 Al", "H*": "H to 1 Al"}, "along_the_path": {"before": {"eV_against_the_top_on_the_structures_mesh": -0.4, "parting_Al1–H4_Å": 1.86, "bonded": "Al to 3 Al; Cl to 1 Al; H to 1 Al"}, "top": {"eV_against_the_top_on_the_structures_mesh": 0.0, "parting_Al1–H4_Å": 3.64, "bonded": "Al to 2 Al; Cl to 1 Al; H to 1 Al"}, "after": {"eV_against_the_top_on_the_structures_mesh": -0.31, "parting_Al1–H4_Å": 4.57, "bonded": "Al to 2 Al; Cl to 1 Al; H to 2 Al"}}, "at_the_top": {"bonds_to_the_slab_Å": {"Al1–Al(s)": [2.6, 2.6], "Cl2–Al(s)": [2.38], "H4–Al(s)": [1.62]}, "own_bonds_Å": {"Al1–Cl2": 2.33, "Al1–Cl3": 2.13}, "bader_charge_e": -0.87, "bader_charges_e": {"Al1": 1.52, "Cl2": -0.88, "Cl3": -0.81, "H4": -0.69}, "work_function_eV": {"clean": 4.06, "with_it": 4.74}, "largest_move_of_a_slab_atom_Å": 0.63, "wavenumbers_cm-1": "365i 48 56 77 104 160 192 209 313 402 504 1675", "structure_Å": "Al1 0.00 0.00 2.16; Cl2 -1.62 1.62 2.54; Cl3 0.66 -0.66 4.07; H4 2.54 -2.54 1.54; Al(s) -1.18 -1.42 0.33; Al(s) 1.42 1.18 0.33; Al(s) -1.99 1.99 0.22; Al(s) 2.10 -2.10 0.04"}}, "notes": ["No barrier was sought between the gas and its adsorbed state."], "run_times": ["a search for a fragment's poses with the learned potential PET-MAD (92 atoms): 512 s on 16 vCPUs (AMD EPYC).", "a search for a step's saddles with the learned potential PET-MAD (92 atoms): 553 s on 16 vCPUs (AMD EPYC).", "rev-vdW-DF2 search for a saddle and its ends in our DFT code, with the learned potential PET-MAD choosing the steps, 2 runs (92 atoms): 786 to 1,409 s each on 16 vCPUs (AMD EPYC).", "rev-vdW-DF2 relaxation of a slab in our DFT code (88 atoms): 45 s on 16 vCPUs (AMD EPYC).", "rev-vdW-DF2 single point on a slab in our DFT code, with a search for lower electronic states, 3 runs (88 to 92 atoms): 29 to 290 s each on 16 vCPUs (AMD EPYC).", "r²SCAN+rVV10 single point on a slab in our DFT code, with a search for lower electronic states, 2 runs (88 to 92 atoms): 112 to 185 s each on 16 vCPUs (AMD EPYC).", "optB88-vdW single point on a slab in our DFT code, with a search for lower electronic states, 2 runs (88 to 92 atoms): 32 to 43 s each on 16 vCPUs (AMD EPYC).", "RPBE single point on a slab in our DFT code, with a search for lower electronic states, 2 runs (88 to 92 atoms): 33 to 34 s each on 16 vCPUs (AMD EPYC).", "searches for saddles and their ends with a learned potential, and not DFT (92 atoms): 6 s on one shared H100.", "rev-vdW-DF2 force constants of an adsorbate by finite differences in our DFT code (92 atoms): 648 s on 16 vCPUs (AMD EPYC)."]}